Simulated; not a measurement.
{"title": "Diffusion of Cu through hexagonal NbN, by Nb vacancies", "series": ["Cu in conducting nitrides, on a metal's site", "Guests in hexagonal NbN, on the Nb site"], "method": "Plane-wave PAW DFT in our DFT code, in a neutral periodic cell of the ideal crystal, of fixed size, at 0 K, with no zero-point energy or spin–orbit coupling. The learned potential PET-OMat-S 1.0 proposed starting structures, and gives none of the values. r²SCAN relaxed them with quicker settings: a 2×2×2 k-mesh, a smearing of 0.2 eV, coarser grids, larger cores for a host's late metals, and plane waves that fade out around 390 eV. r²SCAN's energies are single points at those structures, on a 6×6×6 mesh (interpolated from a coarser one) with that cutoff at 510 eV and a search for lower electronic and magnetic states, and are extrapolated from a smearing of 0.1 eV to none. PBEsol, RPBE and optB86b-vdW gave single points on the coarse mesh, with spin only where r²SCAN has moments and with those structures stretched to each one's own lattice, and take r²SCAN's correction for the mesh. ", "search": "The potential found 11 forms and tried 40 paths between them. r²SCAN then made 13 relaxations, screened the saddles that could matter by single points, and made 10 climbing-image elastic bands, from bent starts. No saddle's vibrations were calculated. The search allows one vacancy, within 5.2 Å of the guest, and at most one host atom on a wrong site, so it leaves out clusters of vacancies. This is diffusion through the perfect lattice, while in a real film grain boundaries are often much faster.", "definitions": "The migration barrier is the highest saddle of the lowest path found on which the guest can travel without end, over the defect's lowest form. The pair has to travel as a whole, so the vacancy must also get round the guest, or leave it and come back. A binding energy is positive where the two attract. The activation energies are the highest saddle over the lone guest on its site, with and without the cost of making the vacancy, and hold at low temperature while few guests are paired. But where a vacancy costs less than the binding energy, most guests on these sites are paired in equilibrium, so the one with equilibrium vacancies counts from the pair, and equals the migration barrier. Clusters aren't allowed for. A guest that prefers another sort of site has to pay that difference too. A removed host atom goes to a reservoir at either of two limits. Each is where the host meets that pure element (body-centred cubic Nb; N₂ gas) or, if that comes first, where the other element's vacancies cost nothing. Each method has its own limits, which are named as in r²SCAN. These are outer bounds, which ignore antisites, the host's other compounds and any that the guest would form. A relaxation volume is by how much the defect would swell the crystal at a fixed shape (which the bulk modulus also assumes), and directions are on the conventional cell's three axes.", "known_errors": "Against measurements, the main method's activation energies with equilibrium vacancies, taken at a pure element's chemical potential or midway between the two and not at these records' narrower limits, were 51% off on average (2.25 eV, and at worst 101% too high, for Mo in MoSi₂) for 10 cases in TiC, ZrC, NbC, NiAl, MoSi₂, TiSi₂, CoSi₂ and TiN, and 9 were too high. That misses our mark for the values. The other functionals erred alike. The cell's size and the search's limits explain a part. The rest, which wasn't tested, is probably that real samples are off stoichiometry, and diffuse by clusters of defects or along boundaries. So diffusion in a real film may be many decades faster. The barrier wasn't checked apart from the other terms. In tests, a final mesh 1.6 times as dense moved 9 barriers by 0.01 eV on average (0.4% of their size, and 0.03 eV at most), and 21 vacancies' formation energies by 0.03 eV on average (1.4% of their size, and 0.13 eV at most). Cells of twice the size moved 14 barriers by 0.09 eV on average (3.0% of their size, and 0.39 eV at most), and 12 vacancies' formation energies by 0.07 eV on average (2.3% of their size, and 0.29 eV at most). VASP in our DFT code's place moved 7 barriers by 0.01 eV on average (0.3% of their size, and 0.02 eV at most), and 4 vacancies' formation energies by 0.01 eV on average (0.3% of their size, and 0.02 eV at most). The search can miss a lower path or form. Of 53 routes that a test searched again, twice as hard and with other potentials, 4 ended with a saddle or a resting form over 0.1 eV lower, and 2 with one that much higher, by up to 23% of the barrier. Binding energies are less sure in proportion. The denser mesh moved 7 of them by 0.03 eV on average (9% of their size, and 0.06 eV at most), and the larger cells moved 10 by 0.04 eV (10%, and 0.14 eV at most).", "host": {"name": "hexagonal NbN", "structure": "WC type", "space_group": "P-6m2 (187)", "r²SCAN lattice constants, Å": [2.953, 2.953, 2.876], "r²SCAN bulk modulus, GPa": 332, "supercell": "128 sites, at least 11.5 Å from their images", "formation energy, eV per atom": {"r²SCAN": -1.33, "PBEsol": -1.33, "RPBE": -0.95, "optB86b-vdW": -1.34}, "r²SCAN mean Bader charges, e": {"Nb": 1.59, "N": -1.59}, "r²SCAN chemical potentials, in eV from the pure elements'": {"Nb-rich": {"Nb": 0.0, "N": -2.66}, "N-rich": {"Nb": -2.66, "N": 0.0}}}, "values": {"migration barrier, eV": {"r²SCAN": 2.24, "PBEsol": 2.39, "RPBE": 2.17, "optB86b-vdW": 2.34}, "vacancy's formation energy, eV": {"against pure Nb": {"r²SCAN": 3.69, "PBEsol": 3.69, "RPBE": 3.07, "optB86b-vdW": 3.71}, "Nb-rich": {"r²SCAN": 3.69, "PBEsol": 3.69, "RPBE": 3.07, "optB86b-vdW": 3.71}, "N-rich": {"r²SCAN": 1.03, "PBEsol": 1.03, "RPBE": 1.17, "optB86b-vdW": 1.04}}, "activation energy with equilibrium vacancies, eV": {"Nb-rich": {"r²SCAN": 5.47, "PBEsol": 5.71, "RPBE": 4.83, "optB86b-vdW": 5.66}, "N-rich": {"r²SCAN": 2.81, "PBEsol": 3.04, "RPBE": 2.92, "optB86b-vdW": 2.98}}, "binding energy of the lowest pair, eV": {"r²SCAN": 0.47, "PBEsol": 0.37, "RPBE": 0.41, "optB86b-vdW": 0.39}, "activation energy at a fixed concentration of vacancies, eV": {"r²SCAN": 1.78, "PBEsol": 2.02, "RPBE": 1.75, "optB86b-vdW": 1.94}, "r²SCAN binding energy of a pair 5.11 Å apart, partly with the quicker settings, eV": -0.08, "the path's highest hop that moves the guest": {"in which": "the guest moves 3.01 Å", "its top over the lowest pair, eV": {"r²SCAN": 0.82, "PBEsol": 0.87, "RPBE": 0.82, "optB86b-vdW": 0.87}}, "directions": "That barrier is for travel within the (0 0 1) plane or any equivalent. A vacancy that goes further than 5.2 Å from the guest wasn't tried, and might open more directions at that barrier.", "migration barrier in all three dimensions (an upper bound), eV": {"r²SCAN": 3.74, "PBEsol": 3.69, "RPBE": 3.48, "optB86b-vdW": 3.65}, "agreement": "r²SCAN, PBEsol, RPBE and optB86b-vdW put the migration barrier from 2.17 to 2.39 eV, a spread of 10% of r²SCAN's value."}, "rates": {"about": "Each is log₁₀ of a rate in s⁻¹, as ν exp(−E/kT) with that functional's energy. ν is 4 THz, the frequency in a sine-shaped well of the limiting hop's r²SCAN height, length and mass. That leaves out the entropy and the number of equivalent hops, which can add two or more decades, and an error of 0.1 eV is 0.75 decades at 400 °C.", "one pair's passages over the highest saddle": {"100 °C": {"r²SCAN": -17.7, "PBEsol": -19.7, "RPBE": -16.6, "optB86b-vdW": -18.9}, "400 °C": {"r²SCAN": -4.2, "PBEsol": -5.3, "RPBE": -3.6, "optB86b-vdW": -4.9}, "800 °C": {"r²SCAN": 2.1, "PBEsol": 1.4, "RPBE": 2.4, "optB86b-vdW": 1.6}}}, "the lowest form, in r²SCAN": {"form": "The guest is on a site of Nb, 0.06 Å from its centre. Empty site: Nb (3.0 Å from the guest).", "guest's nearest atoms' distances, Å": {"N": [2.29, 2.29, 2.3, 2.3, 2.36, 2.36], "Nb": [2.79, 2.79, 2.8, 2.87, 2.91, 2.96]}, "guest's Bader charge, e": 0.54, "guest's Bader volume, Å³": 10.9, "guest's moment, μB": 0.0, "relaxation volume, Å³": -6.9, "atoms around the guest (x y z from it, Å)": "N 1.48 -0.87 -1.52; N 1.48 -0.87 1.52; N -1.55 -0.85 1.48; N -1.55 -0.85 -1.48; N 0.04 1.85 -1.47; N 0.04 1.85 1.47; Nb 1.50 -2.34 0.00; Nb 0.02 0.05 2.79; Nb 0.02 0.05 -2.80; Nb -1.45 -2.48 0.00; Nb -2.91 0.03 0.00; Nb -1.41 2.60 0.00; Nb 1.52 2.57 0.00"}, "the highest saddle, in r²SCAN": {"on a hop in which": "an atom of Nb moves 2.68 Å", "that atom's nearest atoms' distances, Å": {"N": [1.94, 1.94, 2.5, 2.5, 2.52, 2.52]}, "guest's nearest atoms' distances, Å": {"N": [2.27, 2.28, 2.28, 2.29, 2.37, 2.38], "Nb": [2.82, 2.83, 2.84, 2.84, 2.92, 2.93, 2.94]}, "guest's Bader charge, e": 0.55, "guest's Bader volume, Å³": 11.0, "guest's moment, μB": 0.01, "relaxation volume, Å³": -4.0, "atoms around the guest (x y z from it, Å)": "N 0.11 1.74 -1.46; N -1.45 -0.97 -1.46; N 0.11 1.73 1.48; N -1.45 -0.97 1.48; N 1.54 -0.89 -1.56; N 1.54 -0.89 1.58; Nb 0.09 -0.05 -2.81; Nb 0.09 -0.05 2.83; Nb -1.34 2.50 0.01; Nb -2.83 -0.09 0.01; Nb 2.52 -1.48 0.01; Nb 1.60 2.46 0.01; Nb -1.33 -2.62 0.01"}, "path": {"about": "Energies here are r²SCAN's with the quicker settings, over form A, which is the lowest with the final ones. These hops can be repeated without end, and each round advances the guest by 2.56 Å along [1 -1 0] on average.", "forms": {"A": {"energy, eV": 0.0, "form": "The guest is on a site of Nb, 0.06 Å from its centre. Empty site: Nb (3.0 Å from the guest)."}, "B": {"energy, eV": 1.54, "form": "The guest is on a site of Nb, 0.52 Å from its centre. Empty or shared sites: Nb (3.4 Å from the guest), Nb (3.4 Å from the guest). An atom of Nb (2.4 Å from the guest) lies off the sites, 2.07 Å from an atom of N."}}, "hops": [{"from": "A", "to": "B", "in which": "an atom of Nb moves 1.56 Å", "top, eV": 1.87}, {"from": "B", "to": "A", "in which": "an atom of Nb moves 1.56 Å", "top, eV": 1.87}, {"from": "A", "to": "A", "in which": "an atom of Nb moves 2.68 Å", "top, eV": 2.23}, {"from": "A", "to": "A", "in which": "the guest moves 3.01 Å", "top, eV": 0.82}]}, "run_times": ["r²SCAN relaxation of the perfect supercell, in our DFT code (128 atoms): 78 s on 16 vCPUs (AMD EPYC).", "r²SCAN single points at the full cutoff, on the fine mesh with a search for lower electronic states, and on the coarse mesh, in our DFT code, 7 runs (127 to 128 atoms): 542 to 3,546 s each on 16 vCPUs (AMD EPYC, Intel Xeon).", "single points in PBEsol, RPBE, optB86b-vdW, in our DFT code, 4 runs (127 to 128 atoms): 111 to 3,976 s each on 8 vCPUs (AMD EPYC).", "relaxations of a reference crystal or molecule in each functional, in our DFT code, 8 runs (1 to 2 atoms): 6 to 19 s each on 8 vCPUs (AMD EPYC).", "a search for forms and paths with the learned potential PET-OMat-S 1.0, which only proposes structures (127 atoms): 681 s on 8 vCPUs (AMD EPYC).", "a stretch of the search for the lowest path, which is many r²SCAN relaxations and elastic bands, in our DFT code, 2 runs (127 atoms): 1,308 to 2,907 s each on 16 vCPUs (AMD EPYC).", "single points in HSE06, in our DFT code (127 atoms): 156 s on one H200.", "a search for single sites' forms with the learned potential PET-OMat-S 1.0, which only proposes structures, 2 runs (127 to 128 atoms): 63 to 329 s each on 4 vCPUs (AMD EPYC).", "r²SCAN relaxations of one site, in our DFT code, 2 runs (127 to 128 atoms): 71 to 106 s each on 8 vCPUs (AMD EPYC)."]}